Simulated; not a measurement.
{"formula": "CuBSeS", "space_group": "Cc", "property": "point defect", "of": {"defect": "N on Se's site"}, "method": {"name": "r²SCAN supercell at one k-point, searched from several starting structures in PBEsol, corrected for its size, and set against HSE06's band edges", "program": "VASP 6.6.1, with our DFT code for the band edges and the permittivity, and pydefect 0.10.1 for the correction", "known_error": "Twenty-four acceptors' levels were 0.26 eV from measured ones on average, and mostly too deep; formation energies were 0.5 eV off for Schottky and Frenkel pairs, nearly all in halides, and a like calculation of neutral oxygen vacancies was 0.8 eV off."}, "notes": ["Charges from +1 to −1 were calculated, in a supercell of 64 atoms whose images lie 10.3 Å apart. There, at one mean-value k-point, away from Γ, VASP relaxed eight defect structures with PBEsol, and then, with r²SCAN, the best at each charge that the defect held. A relaxation stops, often at its first step in the second functional, once it is predicted to gain under 4 meV more in the first or 8 meV in the second, and that gain is counted. One that runs out of steps may have up to 50 meV left. The size correction (after Kumagai and Oba) uses a static permittivity of 9.3 to 9.8 by axis.", "N₂ is taken as no richer than at 1000 K and 1 bar, and all else is at 0 K.", "Only the nearest neighbours are listed, so longer bonds may be left out.", "The remaining notes are on the crystal's structure and ground state.", "r²SCAN puts Cu's and Ag's filled d levels too high, so such a compound's gap is typically 0.6 to 1.1 eV too narrow, and can close."], "caution": "Some of these results are doubtful; see the notes after them.", "values": {"host_band_gap_eV": 2.37, "stable_charges": [0, -1], "transition_levels": [{"charges": "0/-1", "above_valence_band_eV": 0.07, "below_conduction_band_eV": 2.31, "kind": "shallow acceptor"}], "formation_energy_with_fermi_level_at_valence_band_top_eV": {"0": 3.27, "-1": 3.34}, "formation_energy_with_fermi_level_in_mid_gap_eV": 2.15, "growth_for_these_energies": {"favours_the_defect": "most", "chemical_potentials_from_elements_at_0_K_eV": {"N": -2.38, "Se": -0.17}, "in_equilibrium_with": ["the phases into which the crystal would decompose, in its place", "solid BS from our own calculations", "solid CuBS₂ from the Materials Project", "solid Cu₃BSe₄ from Alexandria", "solid BN from the Materials Project"]}}, "structure": {"cell": {"a": 7.272, "b": 7.272, "c": 5.846, "beta": 127.08}, "sites": [["Cu", "4a", 0, 0.137, 0], ["B", "4a", 0.0228, 0.385, 0.5011], ["Se", "4a", 0.165, 0.1479, 0.7502], ["S", "4a", 0.1161, 0.4019, 0.2516]], "relaxed_in": "r²SCAN", "starting_structure": "a calculated one from the Open Quantum Materials Database"}, "ground_state": {"method": "r²SCAN", "program": "our DFT code", "energy_above_hull_meV_per_atom": 35, "magnetic_order": "none"}, "notes_on_the_results": {"notes": ["Aligned by the mean electrostatic potential, HSE06's valence-band top lies 0.62 eV below r²SCAN's, and its conduction-band bottom 0.09 eV above r²SCAN's, whose gap is 1.66 eV with the supercell's settings. Unless it is said below, a deep level stays put while those edges move, so its depth changes by that edge's shift.", "The level (0/−1) is shallow: no deeper state of its hole was found by a search that began in PBEsol, and a hydrogen-like model with a calculated band mass of 0.44 free-electron masses binds it by roughly 0.066 eV.", "At a charge of −1, it has 2 B at 1.48 Å and 2 Cu at 2.10 Å, where Se had 2 B at 2.09 Å and 2 Cu at 2.39 Å, and lies 0.3 Å off the site.", "These energies put the crystal 35 meV per atom above its competing phases of other formulas, so it is taken as level with them, which narrows the chemical potentials' range or fixes them."]}, "run_times": {"this_property": ["Our DFT code, r²SCAN single point (8 atoms, 75 k-points): 12 s on 4 vCPUs (AMD EPYC).", "Our DFT code, HSE06 single point with band energies (8 atoms, 75 k-points, bands at 2 k-points): 49 s on 16 vCPUs (AMD EPYC).", "Our DFT code, r²SCAN single point with band energies (8 atoms, 150 k-points, bands at 4 k-points): 15 s on 4 vCPUs (AMD EPYC).", "Our DFT code, r²SCAN DFPT Γ-point phonons, permittivity and Born charges with their ground state (8 atoms, 120 k-points, further k-points of its own for the field's response): 44 s on 16 vCPUs (AMD EPYC).", "pydefect, finite-size charge corrections, 7 runs: 2 s each on 4 vCPUs, summing to 14 s.", "Its runs, timed or not, include those on the perfect crystal, and any on an element, but not those behind its hull of competing phases."]}}